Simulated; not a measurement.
{"formula": "Cu12Sb4S13", "space_group": "I-43m", "property": "the elastic constants, and the bulk, shear and Young's moduli, in a hybrid", "method": {"name": "small strains in a hybrid, starting from the crystal as relaxed in B3LYP", "program": "dft", "run_in": "B3LYP", "in_general": "The crystal is strained slightly along each independent direction, in the hybrid that relaxed it and its own magnetic order. Each cell's atoms are relaxed on a coarse k-mesh, and r²SCAN's change of stress on a fine one corrects for that, except in a magnetic or correlated insulator, or where a strain nearly closes r²SCAN's gap. The moduli are Hill's means at 0 K. The DFT code relaxes the crystal and each strained cell's atoms, and gives the stresses. Our own scripts combine them and fit the constants.", "caveats": ["Those differ slightly, which adds to the error of any difference between the runs, and can by itself fail a check."]}, "caution": "Some of these results are doubtful; see the notes after them.", "structure": {"cell": {"a": 10.623}, "sites": [["Cu", "12d", 0.25, 0.5, 0], ["Cu", "12e", 0.2221, 0, 0], ["Sb", "8c", 0.2352, 0.2352, 0.2352], ["S", "2a", 0, 0, 0], ["S", "24g", 0.1166, 0.1166, 0.6361]], "relaxed_in": "B3LYP", "starting_structure": "a measured one from the Crystallography Open Database"}, "values": {"bulk_modulus_in_GPa": null, "shear_modulus_in_GPa": null, "Young's_modulus_in_GPa": null}, "notes_on_the_results": {"notes": ["There are no reliable elastic constants in B3LYP. A strained cell lies 6.7 meV per atom lower than it would if its stress were linear in the strain, so the stresses give no reliable elastic constants. That can happen where a strain lets an open shell's orbitals or spins settle into another state, or where the crystal is near an instability.", "A linear fit to the stresses all the same gives, in GPa, C₁₁ = 55.6, C₁₂ = 37.1, C₄₄ = −5.1 (atoms relaxed under strains of about 2%). By those the crystal would be mechanically unstable. These numbers may be far off, and don't count as results."]}, "run_times": {"this_calculation": ["r²SCAN relaxation in a fixed cell for the elastic constants, 3 runs (29 atoms, 7×7×7 k-mesh, spin-polarised): from 8.2 min (6 steps) to 53 min (10 steps) on 16 vCPUs, summing to 94 min.", "B3LYP relaxation in a fixed cell for the elastic constants, 3 runs (29 atoms, 2×2×2 k-mesh, spin-polarised): from 18 min (5 steps) to 47 min (10 steps) on 16 vCPUs, summing to 92 min.", "B3LYP relaxation in a fixed cell for the elastic constants (29 atoms, 2×2×2 k-mesh, spin-polarised, 10 steps): 6.0 min on 16 vCPUs (AMD EPYC).", "r²SCAN single point for the elastic constants, 5 runs (29 atoms, 2×2×2 k-mesh): from 9 s to 21 s (spin-polarised) on 4 vCPUs (AMD EPYC), summing to 77 s.", "r²SCAN single point for the elastic constants, 3 runs (29 atoms, 7×7×7 k-mesh): from 92 s to 9.8 min (both of those: spin-polarised) on 16 vCPUs, summing to 14 min.", "Together these used 55 vCPU-hours."]}}